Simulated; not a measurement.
{"formula": "Zr4IrCu", "space_group": "Cmmm", "property": "plasma frequency and Fermi velocity", "method": {"name": "r²SCAN", "program": "The DFT code and BoltzTraP2 26.3.1", "known_error": "In our tests on 28 metals, its plasma frequencies missed the measured ones by 13% in the median and were mostly too high, most of all in the magnets Fe and FeSn, at 1.7 and 2.6 times the measured."}, "notes": ["BoltzTraP2 interpolated the bands from 754 irreducible k-points. The sums over the Fermi surface are at 300 K, without spin–orbit coupling. The plasma frequency is Drude's, unscreened. All electrons are taken to have one mean free path λ, which isn't calculated. Correlations that make electrons heavier are left out."], "values": {"plasma_frequency_eV": 3.45, "rms_fermi_velocity_1e5_m_per_s": 4.52, "resistivity_times_mean_free_path_1e-16_ohm_m2": 19.8, "lowest_plasma_frequency_eV": 3.16, "highest_plasma_frequency_eV": 3.78, "resistivity_times_mean_free_path_along_best_axis_1e-16_ohm_m2": 16.4, "resistivity_times_mean_free_path_along_worst_axis_1e-16_ohm_m2": 23.5}, "structure": {"cell": {"a": 4.65, "b": 10.735, "c": 4.645}, "sites": [["Zr", "4i", 0, 0.3469, 0], ["Zr", "4j", 0, 0.153, 0.5], ["Ir", "2a", 0, 0, 0], ["Cu", "2c", 0.5, 0, 0.5]], "relaxed_in": "r²SCAN", "starting_structure": "a calculated one from the Open Quantum Materials Database"}, "ground_state": {"method": "r²SCAN", "program": "dft", "energy_above_hull_meV_per_atom": 25, "magnetic_order": "none"}, "notes_on_the_results": {"notes": ["The plasma frequency is 3.78 eV along b, 3.39 along c and 3.16 along a, with a root mean square of 3.45. On their own k-mesh, these sums have 0.43 states per eV and atom at the Fermi level.", "The resistivity times λ is 16.4 × 10⁻¹⁶ Ω m² along b, 20.9 along c and 23.5 along a, with a harmonic mean of 19.8.", "The remaining notes are on the crystal's structure and ground state.", "Another structure of this formula, one from Alexandria in space group I422, lies 5 meV per atom below the crystal."]}, "run_times": {"this_property": ["r²SCAN single point with band energies (6 atoms, 420 k-points, bands at 117 k-points): 12 s on 4 vCPUs (Intel Xeon).", "r²SCAN single point with band energies, 4 runs (6 atoms, 420 k-points): from 5 s (bands at 290 k-points) to 11 s (bands at 320 k-points) on 16 vCPUs (AMD EPYC), summing to 36 s.", "BoltzTraP2, band interpolation and Boltzmann transport, 3 runs (6 atoms, 5 bands): from 3 s (117 irreducible k-points) to 6 s (754 irreducible k-points) on 4 vCPUs (Intel Xeon), summing to 13 s.", "Together these used 11 vCPU-minutes."]}}